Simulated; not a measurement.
{"formula": "ScVO4", "space_group": "P2_1/c", "property": "orbital make-up of the electronic states", "method": {"name": "r²SCAN, with Löwdin's projections of the states", "program": "our DFT code", "known_error": "In our tests on 61 crystals, our DFT code and VASP agreed within 0.05 eV on a centre and 1 point on a share nine times in ten, but another choice of orbitals often changes a share by 10 to 60% of itself, and typically moves a centre by 0.1 eV, or by 0.3 for an early metal's d and 0.7 for a metal's p."}, "notes": ["Our DFT code projects the states on free atoms' orbitals, made orthogonal by Löwdin's method, and our own script averages over energy, so counts and shares are approximate.", "A shell's centre is the mean energy of the middle 80% of its filled states, over all its element's atoms, and its marks are the means around their 10% and 90% points. Its count includes its share of the bonds, so a formally empty shell has one too.", "What a shell has below the lowest energy that is counted, as in the 2s bands of N, O and F, is left out, so its count can be short.", "Energies are from the valence-band top, and states are counted down to −12 eV. A shell may have gaps between its marks, so its centre is a mean and needn't be a level. Weight in a distant band can pull a mark far out, and the centre too.", "The shares of the highest filled and the lowest empty state are means over any states that are degenerate with them. Those within 0.3 eV can differ, since a flatter band nearby can outweigh that state.", "The rest of the states lies in shells that aren't named, such as most elements' outer s, or in no orbital, as between the atoms. Most metals' empty p shells aren't projected on, so their neighbours' counts and shares take in part of that weight.", "The d shell of Sc is wide enough to take in part of the neighbours' states, so its weight in the filled states can be too high.", "The remaining notes are on the crystal's structure and ground state.", "The gap in r²SCAN is typically 20 to 30% too narrow, by our tests."], "structure": {"cell": {"a": 5.491, "b": 4.691, "c": 5.445, "beta": 113.04}, "sites": [["Sc", "2a", 0, 0, 0], ["V", "2d", 0.5, 0, 0.5], ["O", "4e", 0.1785, 0.1695, 0.3805], ["O", "4e", 0.3731, 0.7085, 0.6845]], "relaxed_in": "r²SCAN", "starting_structure": "a calculated one from the Alexandria database"}, "values": {"filled_shells": {"Sc 3d": {"electrons_per_atom": 1.1, "centre_eV": -2.97, "lower_mark_eV": -4.7, "upper_mark_eV": -1.2}, "V 3d": {"electrons_per_atom": 2.8, "centre_eV": -3.7, "lower_mark_eV": -4.9, "upper_mark_eV": -1.5}, "O 2p": {"electrons_per_atom": 4.8, "centre_eV": -2.5, "lower_mark_eV": -4.6, "upper_mark_eV": -0.7}}, "shares_within_0.3_eV_of_the_valence_band_top_percent": {"O 2p": 93, "V 3d": 5, "Sc 3d": 1, "the rest": 1}, "shares_within_0.3_eV_of_the_conduction_band_bottom_percent": {"V 3d": 76, "O 2p": 22, "Sc 3d": 1, "the rest": 1}, "shares_of_the_highest_filled_state_percent": {"O 2p": 93, "V 3d": 6, "the rest": 1}, "shares_of_the_lowest_empty_state_percent": {"V 3d": 80, "O 2p": 20}}, "ground_state": {"method": "r²SCAN", "program": "our DFT code", "energy_above_hull_meV_per_atom": 136, "magnetic_order": "none"}, "notes_on_the_results": {"notes": ["The remaining notes are on the crystal's structure and ground state.", "The crystal lies 136 meV per atom above another structure of this formula, a measured one (COD 4501809) in space group I4_1/amd."]}, "run_times": {"this_property": ["Our DFT code, r²SCAN single point with density of states (12 atoms, 150 k-points, 1,452-point k-mesh for the density of states): 22 s on 16 vCPUs (AMD EPYC)."]}}